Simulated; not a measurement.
{"formula": "Rb2LiNpS4", "space_group": "P2/m", "property": "magnetic ground state among collinear orders", "method": {"name": "r²SCAN+rVV10", "program": "dft", "known_error": "On compounds of Ce, Yb and the actinides in our tests, it told rightly whether a magnet has a net moment or is an antiferromagnet in 29 of 41, and gave moments to 30 of 43 that have no magnetic order."}, "notes": ["The moments are spins alone, and a site's is that within a sphere whose radius is about 0.4 of its atom's shortest bond.", "A label such as S1 counts that element's sites, in the structure's order.", "The values with spin–orbit coupling rest on a further run, with no atom moved and the spins started along c. All the others leave it out. A small change in an actinide's spin doesn't show that the coupling matters little.", "A partly filled 5f shell has several states in r²SCAN, and a calculation can end in one that is up to 0.1 eV per atom above the lowest, with another gap and another ranking of the magnetic orders.", "The moments on neptunium are the spins alone, without the orbital moment, which opposes the spin and is usually as large or larger. The real moments on neptunium, and their order, may be quite different, or they may vanish.", "r²SCAN puts the filled 5f levels of neptunium too high and the empty ones too low, so the real gap may be much wider than r²SCAN's.", "With spin–orbit coupling a gap in r²SCAN+rVV10 is usually too narrow, so it needn't be nearer the real one than the gap without."], "caution": "Some of these results are doubtful; see the notes after them.", "values": {"magnetic_order": "antiferromagnetic", "kind_of_order_is_decided_in_this_method": true, "net_moment_μB_per_formula_unit": 0.0, "site_moments_μB": {"Np": [2.35, -2.35], "S1": [0.16, -0.16], "S2": [0.07, -0.07]}, "with_spin_orbit": {"sizes_of_spin_moments_μB": {"Np": 2.17, "S": 0.1}}, "without_it_on_the_same_k_points": {"sizes_of_spin_moments_μB": {"Np": 2.35, "S": 0.11}}}, "structure": {"cell": {"a": 6.665, "b": 4.093, "c": 7.873, "beta": 106.92}, "sites": [["Rb", "1a", 0, 0, 0], ["Rb", "1e", 0.5, 0.5, 0], ["Li", "1f", 0, 0.5, 0.5], ["Np", "1g", 0.5, 0, 0.5], ["S", "2m", 0.2539, 0, 0.6873], ["S", "2n", 0.2744, 0.5, 0.311]], "relaxed_in": "r²SCAN+rVV10", "starting_structure": "a calculated one from the Alexandria database"}, "ground_state": {"method": "r²SCAN+rVV10", "program": "dft", "energy_above_hull_meV_per_atom": 99}, "notes_on_the_results": {"notes": ["By their coarse meshes of k-points, the list's energies can be several meV off.", "Spins are parallel out to 4.09 Å, and opposed in all of the Np–Np pairs at 6.67 Å and in all at 7.82 Å. The spins form alternating (100) layers, 6.4 Å apart.", "This is the lowest state found from 11 collinear starts. The list's distances and energies, per Np, are from rougher runs with fewer k-points, on the structure relaxed from parallel spins. With the full k-points, and relaxed only where that promised a gain, this state lies 2.7 meV per Np below parallel spins. Relaxing this order promised next to no gain, so its structure is the one to which the parallel start relaxed. The list leaves out further states, from +3.1 up."]}}